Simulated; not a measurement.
{"formula": "Ca3Al3SbSi2O14", "space_group": "P321", "property": "lattice thermal conductivity", "of": {"temperature_K": 600}, "method": {"name": "the phonons' Boltzmann equation with three-phonon, four-phonon and isotope scattering, and wave-like tunnelling between branches, on forces from r²SCAN", "program": "The DFT code, phono3py 4.13 and FourPhonon 1.3, with our own scripts for the force constants", "known_error": "In our test of r²SCAN near 300 K on 7 crystals with such strongly damped phonons, it was typically a factor of 1.4 from the measured value, and mostly too low."}, "notes": ["The crystal is taken as perfectly ordered, and any mixing of its elements on one kind of site, as in a solid solution, would usually lower the conductivity, and greatly if their masses differ widely.", "The conductivity is a mean over directions, for the perfect lattice as it is at 0 K, whether or not that survives to this temperature.", "The force constants were fitted to the forces in 62 randomly displaced supercells, with Born charges found by perturbation theory with r²SCAN.", "The strongest bonds set the cubic forces' share, which says little of a loosely held atom.", "The carriers' medians are weighted by the heat that each mode carries, and that of the free path needn't be the product of the other two. These medians follow whichever modes still carry the heat, so more scattering can raise them.", "Branches are counted from the lowest at each wavevector.", "The phonons' mesh has 225 wavevectors, and a listed mode's share of the heat is that of all its equivalent wavevectors together. The modes nearest Γ also stand for the longer waves that the mesh misses, so their shares, and those of the lowest frequencies, depend on the mesh. The four-phonon rates are sampled at random, so the lifetime and share of a mode that is scattered mostly that way can be far off.", "Tunnelling between branches is in the conductivity, and is left out of the shares of the heat and of the medians.", "The grains' walls are taken to scatter every phonon. The values by axis within one grain have the bulk crystal's tunnelling.", "An element's sites are numbered in the order in which the structure lists them.", "Wavevectors q are in the reciprocal axes of the conventional cell.", "The values leave out spin–orbit coupling.", "The remaining notes are on the crystal's structure and ground state.", "The gap in r²SCAN is typically 20 to 30% too narrow, by our tests."], "caution": "Some of these results are doubtful; see the notes after them.", "values": {"conductivity_W_per_m_K": 1.5, "conductivity_by_axis_W_per_m_K": {"a": 1.5, "b": 1.5, "c": 1.7}, "isotopically_pure_conductivity_W_per_m_K": 1.6, "conductivity_in_100_nm_grains_W_per_m_K": 1.5, "conductivity_by_axis_within_one_100_nm_grain_W_per_m_K": {"a": 1.5, "b": 1.5, "c": 1.6}, "frequency_below_which_heat_is_carried_in_100_nm_grains_cm-1": {"50%": 195, "90%": 778}, "percent_of_heat_by_the_lowest_three_branches_in_100_nm_grains": 29, "lattice_thermal_diffusivity_mm2_per_s": 0.5, "isochoric_heat_capacity_MJ_per_m3_K": 3.08, "heat_carriers": {"median_free_path_nm": 0.69, "median_speed_km_per_s": 2.0, "median_lifetime_ps": 0.36, "percent_of_heat_capacity_that_carries_half_the_heat": 6.9}, "frequency_below_which_heat_is_carried_cm-1": {"50%": 189, "90%": 778}, "percent_of_heat_by_frequency_cm-1": {"0 to 100": 35, "100 to 200": 17, "200 to 300": 14, "300 to 400": 10, "400 to 500": 5, "500 to 600": 3, "600 to 700": 3, "700 to 800": 5, "800 to 900": 4, "over 900": 4}, "percent_of_heat_by_branch": {"1": 8, "2": 17, "3": 6, "4": 6, "5": 2, "6": 2, "7 to 69": 60}, "modes_that_carry_the_most_heat": [{"branch": 2, "at": "q = (1/5, 0, 1/9)", "equivalent_wavevectors": 6, "frequency_cm-1": 47, "speed_km_per_s": 3.6, "lifetime_ps": 2.0, "percent_of_heat": 3.1}, {"branch": 4, "at": "q = (1/5, 0, 0)", "equivalent_wavevectors": 6, "frequency_cm-1": 68, "speed_km_per_s": 5.2, "lifetime_ps": 0.79, "percent_of_heat": 3.1}, {"branch": 3, "at": "q = (0, 0, 1/9)", "equivalent_wavevectors": 2, "frequency_cm-1": 59, "speed_km_per_s": 7.0, "lifetime_ps": 1.6, "percent_of_heat": 3.0}, {"branch": 2, "at": "q = (1/5, 0, 0)", "equivalent_wavevectors": 6, "frequency_cm-1": 34, "speed_km_per_s": 3.1, "lifetime_ps": 1.9, "percent_of_heat": 2.7}, {"branch": 1, "at": "q = (1/5, 0, 0)", "equivalent_wavevectors": 6, "frequency_cm-1": 32, "speed_km_per_s": 2.9, "lifetime_ps": 2.2, "percent_of_heat": 2.6}, {"branch": 2, "at": "q = (0, 1/5, 1/9)", "equivalent_wavevectors": 6, "frequency_cm-1": 44, "speed_km_per_s": 3.0, "lifetime_ps": 1.9, "percent_of_heat": 2.0}, {"branch": 2, "at": "q = (0, 0, 1/9)", "equivalent_wavevectors": 2, "frequency_cm-1": 28, "speed_km_per_s": 3.8, "lifetime_ps": 3.5, "percent_of_heat": 1.9}, {"branch": 2, "at": "q = (1/5, 1/5, 1/9)", "equivalent_wavevectors": 12, "frequency_cm-1": 66, "speed_km_per_s": 3.2, "lifetime_ps": 0.66, "percent_of_heat": 1.3}], "heat_capacity_weighted_anharmonic_linewidth_percent_of_frequency": 7.9, "that_linewidth_without_four_phonon_scattering_percent": 4.9, "cubic_forces_at_classical_thermal_displacements_percent_of_harmonic": 20, "four_phonon_percent_of_heat_carrying_phonons_scattering": 28, "tunnelling_percent_of_conductivity": 65}, "structure": {"cell": {"a": 8.019, "c": 4.92}, "sites": [["Ca", "3e", 0.4254, 0, 0], ["Al", "3f", 0.7441, 0, 0.5], ["Sb", "1a", 0, 0, 0], ["Si", "2d", "1/3", "2/3", 0.4586], ["O", "2d", "1/3", "2/3", 0.7836], ["O", "6g", 0.0928, 0.227, 0.7608], ["O", "6g", 0.1562, 0.6849, 0.323]], "relaxed_in": "r²SCAN", "starting_structure": "a calculated one from the Materials Cloud three-dimensional crystals database, as copied in the data set Massive Atomic Diversity"}, "ground_state": {"method": "r²SCAN", "program": "dft", "energy_above_hull_meV_per_atom": 3, "magnetic_order": "none"}, "notes_on_the_results": {"notes": ["The conductivity would be 21% higher without four-phonon scattering, and unchanged in the relaxation-time approximation.", "Our own correction for the longest sound waves, which phono3py's mesh samples poorly, gives 3% of the conductivity.", "Tunnelling isn't calculated again for the mean values without four-phonon scattering, with one isotope of each element and in grains, but is held at 1.0 W/(m K).", "By the fitted force constants, the lowest optical mode at Γ is 58 cm⁻¹, with 79% of its kinetic energy on O (76% on O3) and 16% on Ca; and the lowest mode of the waves that double the cell, at M, is 62 cm⁻¹, with 35% of its kinetic energy on O (19% on O2 and 14% on O3), 28% on Ca, 22% on Sb and 11% on Al.", "At 600 K its phonons are strongly damped. Heat then also shifts their frequencies, which is left out, and can change the value by a third or more.", "A separate calculation of its harmonic spectrum, by frozen waves, found no imaginary mode at its own wavevectors."]}, "run_times": {"this_property": ["Drawing of randomly displaced supercells: 2 s on 4 vCPUs (Intel Xeon).", "r²SCAN single point, 56 runs: from 8 s (115 atoms, 2 k-points) to 26 s (115 atoms, 2×2×2 k-mesh) on 16 vCPUs (AMD EPYC), summing to 12 min.", "r²SCAN single point, 10 runs: from 16 s (69 atoms, 4 k-points) to 39 s (92 atoms, 2 k-points) on 4 vCPUs (AMD EPYC), summing to 4.9 min.", "r²SCAN DFPT permittivity and Born charges with their ground state (23 atoms, 36 k-points, further k-points of its own for the field's response): 18 s on 16 vCPUs (AMD EPYC).", "phono3py and FourPhonon, phonon Boltzmann transport with three-phonon scattering and randomly sampled four-phonon processes, after a fit of force constants to given forces (23 atoms, 225 three-phonon q-points): 5.9 min on 16 vCPUs (AMD EPYC).", "Together these used 5.2 vCPU-hours."]}}